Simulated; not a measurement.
{"formula": "Fe3Pt", "space_group": "I4/mmm", "property": "electric field gradients and quadrupole couplings", "method": {"name": "r²SCAN", "program": "dft", "known_error": "These runs use the DFT code's usual PAW data, as the ground state did."}, "notes": ["The gradients are for atoms at rest. Vzz is the tensor's principal value of largest size. A site's number counts its element's sites in the structure's order.", "Spin–orbit coupling is left out, which can move the gradients at and beside Pt. In our tests it moved some heavy elements' by next to nothing, and Bi's in Bi₂Se₃ by over half.", "We haven't compared a gradient at Pt with measurement, so the known error doesn't cover it.", "The gradients are those of the magnetic state, whose order, uneven filling of the orbitals or slight distortion can give a site a gradient or an asymmetry that the structure's symmetry forbids. Where it makes a site's atoms differ, the largest is given.", "The remaining notes are on the crystal's structure and ground state.", "r²SCAN puts the magnetic metals Cr, Fe and Co too low in energy beside many of their compounds, so one that has been made can seem unstable, most of all where that element is among its competing phases.", "r²SCAN can give a metal moments that are too large, or that the real one lacks, and can choose the wrong order."], "caution": "Some of these results are doubtful; see the notes after them.", "values": {"sites": {"Fe1": {"Vzz_1e21_V_per_m2": 0.79, "asymmetry": 0.0}, "Fe2": {"Vzz_1e21_V_per_m2": 1.39, "asymmetry": 0.0}, "Pt": {"Vzz_1e21_V_per_m2": 2.42, "asymmetry": 0.0, "Vzz_axis": "along c"}}}, "structure": {"cell": {"a": 3.618, "c": 8.023}, "sites": [["Fe", "2a", 0, 0, 0], ["Fe", "4d", 0, 0.5, 0.25], ["Pt", "2b", 0, 0, 0.5]], "relaxed_in": "r²SCAN", "starting_structure": "a calculated one from the Open Quantum Materials Database"}, "ground_state": {"method": "r²SCAN", "program": "dft", "energy_above_hull_meV_per_atom": 49, "magnetic_order": "ferromagnetic"}, "notes_on_the_results": {"notes": ["By Löwdin's projections in the DFT code, Pt's d orbitals hold 9.07 electrons, and dxy + dx²−y² − (dxz + dyz)/2 − dz² is +0.02, with z along the axis of Vzz. These counts move charge from anions to cations, so they compare only between sites with like neighbours, and to about 0.03 electron. A positive imbalance makes Vzz more positive, but uneven p orbitals, which aren't counted, often outweigh it.", "The gradient at Pt is what is left of large parts that cancel.", "At Fe1 and Fe2, a coarser mesh of k-points may change the gradient by up to a quarter, or by 0.04 × 10²¹ V/m² where it is small.", "The remaining notes are on the crystal's structure and ground state.", "The crystal lies 49 meV per atom above another structure of this formula, one from Alexandria in space group Pm-3n."]}, "run_times": {"this_property": ["r²SCAN single point with electric field gradients (4 atoms, 21,296 k-points, spin-polarised): 2.8 min on 16 vCPUs (Intel Xeon).", "r²SCAN single point with electric field gradients on a coarser k-mesh as a check (4 atoms, 7,776 k-points, spin-polarised): 97 s on 4 vCPUs (Intel Xeon).", "r²SCAN single point (4 atoms, 3,888 k-points, spin-polarised): 74 s on 4 vCPUs (AMD EPYC).", "Together these used 56 vCPU-minutes."]}}